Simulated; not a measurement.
{"series": "N between two crystals of RuAl(110)", "what_changes": "its amount", "about": "These values are gathered from the members' own records, and the series may have further members that aren't given here. A pair of members is compared in the methods that have both. The methods disagree on it if two put it in opposite orders, each by more than any stated margin, and it's otherwise too close to tell if one is within that margin. Signs are counted likewise. A percentage is null where the mean size is within the margin. Agreement between methods doesn't show that they're right.", "quantities": [{"quantity": "the specific resistance at 300 K, in fΩ m²", "methods_and_checks": ["Landauer transmission at zero bias between perfect leads, by plane-wave DFT, with every method on one structure. The value is 1/G − (1/G₁ + 1/G₂)/2, where G₁ and G₂ are the ballistic conductances of the two leads alone. A join with foreign atoms is in the lowest form that was found with the conductors' faces free to rearrange, and not as a process would leave it. Leads of one conductor are aligned or twinned, so their clean join has no ordinary grain boundary and little or no resistance, whereas two conductors' has its own. Its values can differ twofold between nearly tied forms, or between repeats. This method missed its lab check. On sharp joins of 27 pairs of elemental metals, the main method differed from the resistances measured in cold, mostly sputtered multilayers by a factor of 1.8 on average, with 16 too high, and several off by over threefold. A magnet counted by a quarter of the sum of its two spins' resistances. Without the 4 pairs that mix most in those samples the mean factor was 1.6. Where two pairs' measurements differ by over 75%, it ordered them rightly 83% of the time. Through a layer of h-BN it was many orders of magnitude under the one measurement, whose transferred sheet may not have been in clean contact. We found no usable measurement for a conducting liner, a residue or a compound's join."], "members": [{"member": "about 3 N atoms per nm²", "note": "It has 3.2 per nm². From the bottom up, the repeat's layers of atoms around the N are 5 Al + 5 Ru / 5 Al + 5 Ru / 1 N / 5 Al + 5 Ru / 1 N / 5 Al + 5 Ru / 5 Al + 5 Ru, with 2.1, 1.1, 1.1, 1.1, 1.1 and 2.1 Å between their mean heights. The plane there that the fewest bonds between the leads' atoms cross has 95% as many as in the lower crystal, counting a bond as fading from 2.66 to 2.97 Å. Other forms, in r²SCAN: 0.404 (0.01 J/m² higher) and 0.471 (0.02 J/m² higher).", "r²SCAN": 0.459, "PBEsol": 0.447, "LAK": 0.466}, {"member": "about 7.5 N atoms per nm²", "note": "It has 7.9 per nm². From the bottom up, the repeat's layers of atoms around the N are 5 Al + 5 Ru / 5 Al + 5 Ru / 2 N / 5 Al + 5 Ru / 2 N / 5 Al + 5 Ru / 1 N / 5 Al + 5 Ru / 5 Al + 5 Ru, with 2.1, 1.1, 1.1, 1.1, 1.1, 1.1, 1.1 and 2.1 Å between their mean heights. The plane there that the fewest bonds between the leads' atoms cross has 75% as many as in the lower crystal, counting a bond as fading from 2.66 to 2.97 Å. Other forms, in r²SCAN: 1.78 (0.08 J/m² higher) and 2.17 (0.09 J/m² higher).", "r²SCAN": 1.66, "PBEsol": 1.54, "LAK": 1.78}, {"member": "about 12 N atoms per nm²", "note": "It has 12.7 per nm². From the bottom up, the repeat's layers of atoms around the N are 5 Al + 5 Ru / 5 Al + 5 Ru / 4 N / 4 Al + 4 Ru / 3 N / 4 Al + 4 Ru + 1 N / 5 Al + 5 Ru, with 2.1, 1.3, 1.1, 1.0, 1.1 and 2.2 Å between their mean heights. The plane there that the fewest bonds between the leads' atoms cross has 50% as many as in the lower crystal, counting a bond as fading from 2.66 to 2.97 Å. r²SCAN's resistance is with spin, and with moments of up to 0.3 μB at or near the join. Without spin the same structure has 3.09 fΩ m² (within 1%). PBEsol and LDA lost those moments, which may be an artefact of r²SCAN, so the value without spin is the one to compare across methods. In PBEsol and LDA: some or all of the moments that the run started with faded. The largest moment between the leads is 0.3 μB in r²SCAN, 0.0 μB in PBEsol and 0.0 μB in LDA. Other forms, in r²SCAN: 2.66 (0.06 J/m² higher) and 3.1 (0.11 J/m² higher, and with no moments).", "r²SCAN": 3.11, "PBEsol": 2.87, "LDA": 2.85}], "agreement": {"margin": 0.02, "all methods": {"on_each_member's_sign": {"agree": 3, "disagree": 0}, "on_each_pair's_order": {"agree": 3, "disagree": 0}}, "PBEsol against r²SCAN": {"on_each_member's_sign": {"agree": 3, "disagree": 0}, "on_each_pair's_order": {"agree": 3, "disagree": 0}, "mean_difference": -0.124, "mean_absolute_difference_as_percent_of_the_mean_size": 7.1, "mean_absolute_difference_in_changes_between_members_as_percent_of_their_mean_size": 8.6}, "LAK against r²SCAN": {"on_each_member's_sign": {"agree": 2, "disagree": 0}, "on_each_pair's_order": {"agree": 1, "disagree": 0}, "mean_difference": 0.0635, "mean_absolute_difference_as_percent_of_the_mean_size": 6.0, "mean_absolute_difference_in_changes_between_members_as_percent_of_their_mean_size": 9.4}}}, {"quantity": "the least work of separation that was found, with the foreign atoms free to take either face, in J/m²", "methods_and_checks": ["Plane-wave DFT, at 0 K, with the other methods as single points. A join with foreign atoms is in the lowest form that was found with the conductors' faces free to rearrange, and not as a process would leave it. Leads of one conductor are aligned or twinned, so their clean join has no ordinary grain boundary and little or no resistance, whereas two conductors' has its own. Its values can differ twofold between nearly tied forms, or between repeats. The work of separation is the least that was found for a cut at the join, with the foreign atoms free to take any place on either face, so a fast crack may need more. The leads' atoms only relax after each such move, though that can rebuild a face. None comes from or goes to the bulk on parting, so the faces keep any vacancies of the join. Works of adhesion missed our lab check, on 12 similar pairs, nearly all with Cu. Clean cells at 0 K differed from the measurements, most of which were made hot, by 99% of their size on average (10 too high)."], "members": [{"member": "about 3 N atoms per nm²", "note": "It has 3.2 per nm². From the bottom up, the repeat's layers of atoms around the N are 5 Al + 5 Ru / 5 Al + 5 Ru / 1 N / 5 Al + 5 Ru / 1 N / 5 Al + 5 Ru / 5 Al + 5 Ru, with 2.1, 1.1, 1.1, 1.1, 1.1 and 2.1 Å between their mean heights. The plane there that the fewest bonds between the leads' atoms cross has 95% as many as in the lower crystal, counting a bond as fading from 2.66 to 2.97 Å.", "r²SCAN": 4.2, "PBEsol": 4.36, "RPBE": 3.38}, {"member": "about 7.5 N atoms per nm²", "note": "It has 7.9 per nm². From the bottom up, the repeat's layers of atoms around the N are 5 Al + 5 Ru / 5 Al + 5 Ru / 2 N / 5 Al + 5 Ru / 2 N / 5 Al + 5 Ru / 1 N / 5 Al + 5 Ru / 5 Al + 5 Ru, with 2.1, 1.1, 1.1, 1.1, 1.1, 1.1, 1.1 and 2.1 Å between their mean heights. The plane there that the fewest bonds between the leads' atoms cross has 75% as many as in the lower crystal, counting a bond as fading from 2.66 to 2.97 Å.", "r²SCAN": 3.06, "PBEsol": 3.13, "RPBE": 2.12}, {"member": "about 12 N atoms per nm²", "note": "It has 12.7 per nm². From the bottom up, the repeat's layers of atoms around the N are 5 Al + 5 Ru / 5 Al + 5 Ru / 4 N / 4 Al + 4 Ru / 3 N / 4 Al + 4 Ru + 1 N / 5 Al + 5 Ru, with 2.1, 1.3, 1.1, 1.0, 1.1 and 2.2 Å between their mean heights. The plane there that the fewest bonds between the leads' atoms cross has 50% as many as in the lower crystal, counting a bond as fading from 2.66 to 2.97 Å.", "r²SCAN": 3.06, "PBEsol": 3.23, "RPBE": 2.25}], "agreement": {"margin": 0.05, "all methods": {"on_each_member's_sign": {"agree": 3, "disagree": 0}, "on_each_pair's_order": {"agree": 2, "disagree": 0, "too_close_to_tell": 1}}, "PBEsol against r²SCAN": {"on_each_member's_sign": {"agree": 3, "disagree": 0}, "on_each_pair's_order": {"agree": 2, "disagree": 0, "too_close_to_tell": 1}, "mean_difference": 0.133, "mean_absolute_difference_as_percent_of_the_mean_size": 3.9, "mean_absolute_difference_in_changes_between_members_as_percent_of_their_mean_size": 8.8}, "RPBE against r²SCAN": {"on_each_member's_sign": {"agree": 3, "disagree": 0}, "on_each_pair's_order": {"agree": 2, "disagree": 0, "too_close_to_tell": 1}, "mean_difference": -0.857, "mean_absolute_difference_as_percent_of_the_mean_size": 24.9, "mean_absolute_difference_in_changes_between_members_as_percent_of_their_mean_size": 11.4}}}]}